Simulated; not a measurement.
{"formula": "YFeSn3", "space_group": "Amm2", "property": "magnetic ordering temperature, exchange couplings and magnons", "method": {"name": "r²SCAN linear response, with a classical Monte Carlo", "program": "The DFT code and UppASD 6.0.2"}, "notes": ["These values belong to the calculated collinear order, which may well not be the real one, and another order would have others.", "The spins are turned slightly, with all the electrons free to relax, and the energy is mapped on E = −Σ J e·e over pairs of unit vectors, so a positive J favours parallel spins.", "The response is on a k-mesh of 384 points, with 112 empty bands and a smearing of 0.1 eV.", "The model leaves out anisotropy, which can hold a collinear order against a small gain.", "The Curie–Weiss temperature is much rougher than an ordering temperature, and can have the wrong sign where couplings compete.", "A coupling's neighbours are the number of such pairs that an atom of its first site has, on average.", "The values leave out spin–orbit coupling.", "The remaining notes are on the crystal's structure and ground state.", "r²SCAN puts the magnetic metals Cr, Fe and Co too low in energy beside many of their compounds, so one that has been made can seem unstable, most of all where that element is among its competing phases. r²SCAN puts grey tin, the reference for Sn, about 0.1 eV per atom too far below white tin, the metal (against the real difference in Mehl et al., arXiv:2010.07168). So a metal's formation energy can be about 0.1 eV too high for each Sn atom, as our fit to measured intermetallics also finds, with a wide scatter. That changes its energy above the hull only where elemental Sn is a competing phase.", "r²SCAN can give a metal moments that are too large, or that the real one lacks, and can choose the wrong order."], "caution": "Some of these results are doubtful; see the notes after them.", "structure": {"cell": {"a": 4.478, "b": 4.474, "c": 12.031}, "sites": [["Y", "2a", 0, 0, 0], ["Fe", "2a", 0, 0, 0.3218], ["Sn", "2a", 0, 0, 0.7093], ["Sn", "2b", 0.5, 0, 0.1903], ["Sn", "2b", 0.5, 0, 0.4413]], "relaxed_in": "r²SCAN", "starting_structure": "a guess, made by putting other elements into a known structure and scaling its cell"}, "values": {"neel_temperature_K": null, "mean_field_temperature_K": null, "curie_weiss_temperature_K": -579, "model_keeps_the_order": false, "magnon_bandwidth_meV": null, "mean_spins_with_what_they_induce_μB": {"Fe": 2.53}, "chief_couplings": [{"pair": "Fe–Fe", "distance_Å": 4.48, "neighbours": 2, "spins": "opposed", "J_meV": -60.4}, {"pair": "Fe–Fe", "distance_Å": 4.48, "neighbours": 2, "spins": "parallel", "J_meV": -28.4}, {"pair": "Fe–Fe", "distance_Å": 6.33, "neighbours": 4, "spins": "opposed", "J_meV": 2.9}, {"pair": "Fe–Fe", "distance_Å": 7.83, "neighbours": 8, "spins": "opposed", "J_meV": 0.9}]}, "ground_state": {"method": "r²SCAN", "program": "dft", "energy_above_hull_meV_per_atom": 171, "magnetic_order": "antiferromagnetic"}, "notes_on_the_results": {"notes": ["In this calculation it is a metal.", "All of one atom's couplings add up to: Fe +50.9 meV. In such a sum each counts as positive where it favours this order. The model fades them out between 7 and 14 Å, and each sum is of the faded ones, though the chief couplings are given whole. In the model, parallel spins lie 100 meV per spin above this order, with the structure held.", "Cooled in UppASD, the model ends in a spiral or canted state, 73 meV per spin below this order. That gain is 74.1% of the cooled state's energy. In that state the Fe–Fe pairs at 4.48 Å that are parallel in this order have a mean cosine of −0.99, and the Fe–Fe pairs at 6.33 Å that are opposed in this order have a mean cosine of +0.99.", "In a classical Monte Carlo (UppASD) the cooled state orders at 372 K, against 759 K in mean field. Since that state isn't the collinear order that was calculated, neither of its temperatures is given as a value. Couplings from small turns may not hold so far from the calculated order, so they suggest only that turning some spins would lower it. In one direction its order has next to no stiffness, since its layers or chains are hardly coupled or since couplings cancel, and a lone layer or chain of such spins never quite orders. So the Monte Carlo's figure is only an estimate: the temperature at which the order spreads across the finite sample that was simulated, or across one of its layers. Whether and where the real crystal orders would depend on its anisotropy and on quantum fluctuations, which are left out.", "The remaining notes are on the crystal's structure and ground state.", "The crystal's relaxation began in space group I4mm with 5 atoms in the primitive cell, and didn't keep that symmetry."]}, "run_times": {"this_property": ["r²SCAN single point (10 atoms, 72 k-points, spin-polarised, light settings): 17 s on 4 vCPUs (AMD EPYC).", "r²SCAN single point with exchange couplings (10 atoms, 384 k-points, spin-polarised): 28 min on 16 vCPUs (AMD EPYC).", "UppASD, classical Heisenberg Monte Carlo temperature scan with the model's ground state (2 spins and 98 couplings per cell, supercells of some thousands of spins): 29 s on 16 vCPUs (Intel Xeon).", "Together these used 7.7 vCPU-hours."]}}